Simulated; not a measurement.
{"formula": "In2SeS2", "space_group": "I4_1md", "property": "dielectric response", "method": {"name": "r²SCAN perturbation theory for the field, and r²SCAN+rVV10 finite displacements for the vibrations, at 0 K", "program": "dft", "known_error": "In our tests against measurements, in r²SCAN, electronic permittivities of main-group and closed-shell compounds were typically 4% too high (65 crystals), and static ones under 20 were 4% off (85, mostly measured at room temperature)."}, "notes": ["The indices and the reflectance, at normal incidence, hold well below the gap and above the vibrations, and the polarisability is by Clausius and Mossotti's relation. A single permittivity is a mean over directions, and the single index and the reflectance follow from the mean electronic permittivity. The principal indices are listed lowest first, and the birefringence is their spread.", "Tensors have x along a and y in the plane of a and b, and a Born tensor is that of the atom at its site's listed position, with a row for each direction of the field.", "The listed frequencies are harmonic, at Γ and transverse, with each degenerate set given once. Stability away from Γ wasn't calculated.", "The static permittivity is for a cell that keeps its shape, so it leaves out any part from a piezoelectric strain.", "The remaining notes are on the crystal's structure and ground state.", "The gap in r²SCAN+rVV10 is typically 20 to 30% too narrow, by our tests."], "structure": {"cell": {"a": 7.324, "c": 11.245}, "sites": [["In", "8b", 0, 0.234, 0], ["Se", "4a", 0, 0, 0.6066], ["S", "8b", 0, 0.2499, 0.2194]], "relaxed_in": "r²SCAN+rVV10", "starting_structure": "a calculated one, made by putting other elements into a structure from the Materials Project or the Crystallography Open Database and relaxing it with the learned potential PET-OMat"}, "values": {"static_permittivity": 7.66, "electronic_permittivity": 4.79, "ionic_permittivity": 2.87, "refractive_index": 2.19, "principal_refractive_indices": [2.152, 2.208, 2.208], "birefringence": 0.056, "reflectance_below_the_gap": 0.139, "electronic_polarisability_Å3_per_formula_unit": 20.1, "static_permittivity_tensor": [[8.2, 0, 0], [0, 8.2, 0], [0, 0, 6.58]], "electronic_permittivity_tensor": [[4.87, 0, 0], [0, 4.87, 0], [0, 0, 4.63]], "born_charges_e": [{"site": "In", "mean": 2.54, "tensor": [[1.77, 0, 0], [0, 3.46, 0.26], [0, 0.8, 2.39]]}, {"site": "Se", "mean": -1.42, "tensor": [[-2.52, 0, 0], [0, -0.67, 0], [0, 0, -1.08]]}, {"site": "S", "mean": -1.83, "tensor": [[-2.07, 0, 0], [0, -1.56, -0.62], [0, -0.59, -1.85]]}], "infrared_active_frequencies_cm-1": [41, 47, 86, 110, 211, 219, 244, 278, 293, 307, 310], "permittivity_that_each_adds": [0.05, 0.6, 0.09, 0.23, 0.0, 0.58, 0.76, 0.14, 0.42, 0.0, 0.0], "other_optical_frequencies_cm-1": [31, 74, 77, 160, 218, 228, 253, 294, 354], "highest_polar_longitudinal_frequency_cm-1": 332}, "ground_state": {"method": "r²SCAN+rVV10", "program": "dft", "energy_above_hull_meV_per_atom": 70, "magnetic_order": "none"}, "notes_on_the_results": {"notes": ["Of the 2.87 that the ions add to the mean permittivity, 0.76 comes from the vibration at 244 cm⁻¹ (kinetic energy 80% S and 13% In), 0.60 from that at 47 cm⁻¹ (77% Se and 19% In) and 0.58 from that at 219 cm⁻¹ (62% Se and 30% In). The polar vibrations' mean frequency, weighted by what each adds and taken over inverse squares, is 92 cm⁻¹. That leaves out those under 47 cm⁻¹, which together add only 0.05.", "The lowest optical vibration's kinetic energy is 83% In and 17% S, and the highest one's 90% S."]}, "run_times": {"this_property": ["r²SCAN+rVV10 finite-difference Γ-point phonons with their ground state (10 atoms, 75 k-points): 53 s on 16 vCPUs (AMD EPYC).", "r²SCAN DFPT permittivity and Born charges with their ground state (10 atoms, 75 k-points, 75-point k-mesh for the density and further k-points of its own for the field's response): 13 s on 16 vCPUs (AMD EPYC).", "Together these used 18 vCPU-minutes."]}}